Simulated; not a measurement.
{"formula": "YSF", "space_group": "P6_3/mmc", "property": "point defect", "of": {"defect": "F vacancy", "site": ["F", "2d", "1/3", "2/3", 0.75]}, "method": {"name": "HSE06 supercell at one k-point, with the atoms held where r²SCAN left them after a search in PBEsol, and corrected for its size", "program": "VASP 6.6.1, with our DFT code for the band gap and the permittivities, and pydefect 0.10.1 for the correction", "known_error": "Seven anion vacancies' levels were 0.5 eV from measured ones on average."}, "notes": ["The remaining notes are on the crystal's structure and ground state.", "A real form can lie above another if it is made at high pressure or temperature. DFT can also misrank two forms, as r²SCAN puts rutile above anatase, and hcp Co above bcc.", "The gap in r²SCAN is typically 20 to 30% too narrow, by our tests."], "caution": "Some of these results are doubtful; see the notes after them.", "structure": {"cell": {"a": 4.039, "c": 16.784}, "sites": [["Y", "2a", 0, 0, 0], ["Y", "2c", "1/3", "2/3", 0.25], ["S", "4f", "1/3", "2/3", 0.0861], ["F", "2b", 0, 0, 0.25], ["F", "2d", "1/3", "2/3", 0.75]], "relaxed_in": "r²SCAN", "starting_structure": "a measured one from the Crystallography Open Database"}, "values": {"stable_charges": null, "transition_levels": null}, "ground_state": {"method": "r²SCAN", "program": "our DFT code", "energy_above_hull_meV_per_atom": 40, "magnetic_order": "none"}, "notes_on_the_results": {"notes": ["The perfect crystal gains by a distortion that a defect or a carrier set off in another calculation, so it is probably unstable at 0 K, and these numbers are for the undistorted form.", "Charges from +1 to −1 were calculated, in a supercell of 84 atoms whose images lie 10.7 Å apart. There, at one mean-value k-point, away from Γ, VASP relaxed six defect structures with PBEsol, and then, with r²SCAN, the best at each charge that the defect held. A relaxation stops, often at its first step in the second functional, once it is predicted to gain under 4 meV more in the first or 8 meV in the second, and that gain is counted. One that runs out of steps may have up to 50 meV left. The size correction (after Kumagai and Oba) uses a static permittivity taken as 12.0 to 14.0 by axis. In our DFT code's perturbation theory with r²SCAN a polar vibration is imaginary, at 114i cm⁻¹, so the crystal has no static permittivity of its own, and that vibration is taken as real and very soft. Of two sites it is on the one that is lowest at a charge of +1, by 0.00 eV in PBEsol. Its other charges were started only there, and on another site its levels may differ.", "VASP then ran HSE06 on two of the defect's structures and on the perfect cell, with the atoms held. Those are the states that were stable in r²SCAN or might become so, and the hybrid hasn't tested any other charge. The valence-band top is the perfect cell's highest level, moved by r²SCAN's step from its k-point to the true top, and the gap of 3.6 eV is HSE06's by our DFT code.", "Its levels in HSE06 aren't settled, since not every run finished soundly.", "Counting from the valence-band top, the study from r²SCAN's energies, in the same gap, has (+1/0) shallow, about 0.054 eV from the conduction-band bottom by a hydrogen-like model.", "These further numbers aren't settled. HSE06 has only a state at a charge of +1, and so no level.", "The remaining notes are on the crystal's structure and ground state.", "The crystal lies 40 meV per atom above another structure of this formula, one from the Materials Project in space group P4/nmm."]}, "run_times": {"this_property": ["Our DFT code, r²SCAN single point (12 atoms, 72 k-points): 7 s on 4 vCPUs (Intel Xeon 6975P-C).", "Our DFT code, HSE06 single point (12 atoms, 72 k-points): 14 s on 16 vCPUs (AMD EPYC).", "Our DFT code, r²SCAN single point with band energies (12 atoms, 98 k-points, bands at 4 k-points): 5 s on 4 vCPUs (AMD EPYC).", "Our DFT code, r²SCAN DFPT Γ-point phonons, permittivity and Born charges with their ground state (12 atoms, 72 k-points, further k-points of its own for the field's response): 26 s on 16 vCPUs (AMD EPYC).", "pydefect, finite-size charge corrections, 6 runs: 2 to 3 s each on 4 vCPUs (Intel Xeon), summing to 13 s.", "Its runs, timed or not, include those on the perfect crystal, and the semilocal search for the defect's structures."]}}